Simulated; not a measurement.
{"fragment": "O", "formula": "O", "face": "CsCl-type RuSi(110)", "about": "Part of a network of reactions for the thermal atomic layer deposition of RuSi on itself. The slab was cut from the crystal at rev-vdW-DF2's lattice (a = 2.931 Å), and is 6.3 Å thick, with its lowest 50% of atoms held and Ru and Si outermost. In rev-vdW-DF2 it had the lowest surface energy of 8 endings of 5 low-index faces that aren't polar, each in its smallest cell, at chemical potentials midway between those of the film's equilibria with its two neighbouring solids. In rev-vdW-DF2's tests of this slab with Cl, CO and an adatom, a finer k-mesh than the energies' moved an energy of adsorption by up to 0.03 eV (1.5%), a wider cell (where the site was the same) by 0.02 eV (1.1%), and more held layers by 0.04 eV (2.2%), where the percentages are of those energies' mean size. The film is taken to be this form of the crystal, though it may grow in another, or be amorphous.", "method": "Plane-wave PAW DFT. rev-vdW-DF2 made the structures and vibrations, from starts that learned potentials proposed, and r²SCAN+rVV10, optB88-vdW and RPBE are single points on those structures. optB88-vdW is close kin to rev-vdW-DF2, so their agreement shows little, and RPBE has no dispersion, so it binds large fragments too weakly. A star marks what is adsorbed. Each fragment is alone in its cell on a clean face, where a film that grows is crowded and rough. Energies are electronic, with no zero-point energy unless they say so. The slab is Ru32Si32, with its lowest 32 atoms held, in a cell of 0.97 nm² by 20 Å, with a dipole correction. Its k-mesh is 2×2 shifted for structures and 3×3 for energies, which are extrapolated from a Gaussian smearing of 0.2 eV. Each energy had a search for lower electronic states. rev-vdW-DF2's also tested for a magnet, and the other methods have spin only where it found one. Free molecules and solids were relaxed in rev-vdW-DF2 too, in cells and meshes of their own, and each method has one cutoff for them and the slab. Atoms count as bonded within 1.22 times the sum of their covalent radii plus 0.1 Å, and hollows of different stacking aren't told apart. Wavenumbers are with the slab held still, so by the reduced mass the stretch of a bond to one of its atoms is too low, by up to about half where that atom is much the lighter.", "search": "The learned potential PET-MAD relaxed 32 starts, which were made by docking it at random sites. Another learned potential relaxed 48 more starts. DFT relaxed 2 of the proposed structures.", "known_errors": ["Against 9 binding energies of H, O and small molecules on Ru, Rh and Ir, derived from measurements, the mean absolute error was 0.33 eV (29% of the mean size) in rev-vdW-DF2, 0.49 (43%) in r²SCAN+rVV10, 0.33 (29%) in optB88-vdW and 0.29 (25%) in RPBE. In rev-vdW-DF2, all of them were too strong. RPBE's error is mostly that of NH₃ and two alkanes, which it binds too weakly or not at all. In rev-vdW-DF2, 7 differences between them of over 0.2 eV (0.61 on average) were 25% off, and 100% had the right sign. So rev-vdW-DF2 missed our pass mark (0.2 eV and 25%, with differences under 50% off and 85% right in sign). Trends between faces are barely tested. No measured case had a halogen, a precursor or a large ligand, or was on Mo or a compound.", "A random 75 early fragments were searched again, about three times as hard and from another seed. In rev-vdW-DF2 that found a state over 0.1 eV lower (3% of a mean formation energy) in 6 of them, by at most 0.8 eV. The larger ones among them had had about 50 to 65 starts on PET-MAD, where later ones have 112."], "formation_energy_eV": {"reaction": "H2O(g) → O* + H2(g)", "rev-vdW-DF2": -0.23, "r²SCAN+rVV10": -0.3, "optB88-vdW": -0.33, "RPBE": 0.26, "range": "0.59 eV, 211% of their mean size (0.10 eV without RPBE)", "signs": "differ, but only by RPBE's"}, "in_rev-vdW-DF2": {"bonded": "O to 2 Ru and 1 Si", "bonds_to_the_slab_Å": {"O1–Si(s)": [1.66], "O1–Ru(s)": [2.16, 2.16]}, "bader_charge_e": -1.3, "work_function_eV": {"clean": 5.14, "with_it": 5.24}, "d_band_centre_of_the_bonded_atoms_when_clean_eV": -1.33, "largest_move_of_a_slab_atom_Å": 0.32, "wavenumbers_cm-1": "307 358 631", "poses_and_their_eV_above_it_on_the_structures_mesh": [["O to 2 Ru and 1 Si", 0.0], ["O to 1 Ru and 2 Si", 0.39]], "structure_Å": "O1 0.00 0.00 1.00; Si(s) -1.11 0.78 0.04; Ru(s) 0.11 -1.84 -0.13; Ru(s) 1.77 0.50 -0.13"}, "run_times": ["a search for a fragment's poses with the learned potential PET-MAD (65 atoms): 41 s on 16 vCPUs (AMD EPYC).", "relaxations with a learned potential, and not DFT (65 atoms): 1 s on one shared H100.", "rev-vdW-DF2 relaxation of a slab, 3 runs (64 to 65 atoms): 22 to 77 s each on 16 vCPUs (AMD EPYC).", "rev-vdW-DF2 single point on a slab, with a search for lower electronic states, 3 runs (64 to 65 atoms): 17 to 189 s each on 16 vCPUs (AMD EPYC).", "r²SCAN+rVV10 single point on a slab, with a search for lower electronic states, 2 runs (64 to 65 atoms): 91 to 117 s each on 16 vCPUs (AMD EPYC, Intel Xeon).", "optB88-vdW single point on a slab, with a search for lower electronic states, 2 runs (64 to 65 atoms): 28 to 37 s each on 16 vCPUs (AMD EPYC).", "RPBE single point on a slab, with a search for lower electronic states, 2 runs (64 to 65 atoms): 24 to 29 s each on 16 vCPUs (AMD EPYC).", "rev-vdW-DF2 force constants of an adsorbate by finite differences in the DFT code (65 atoms): 100 s on 16 vCPUs (AMD EPYC)."]}